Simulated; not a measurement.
{"formula": "SnRuSbO6", "space_group": "P4_2nm", "property": "lattice thermal conductivity", "of": {"temperature_K": 300}, "method": {"name": "the phonons' Boltzmann equation with three-phonon, four-phonon and isotope scattering but none by spins, and wave-like tunnelling between branches, on forces from r²SCAN", "program": "The DFT code, phono3py 4.13 and FourPhonon 1.3, with our own scripts for the force constants", "known_error": "In our test of r²SCAN near 300 K on 44 crystals that are bonded in three dimensions, it lay typically 13% above single crystals' measured values and 50% above polycrystals', and one in ten was off by a factor of 2. None of those was a metal or a magnet, or held hydrogen."}, "notes": ["The conductivity is a mean over directions, for the perfect lattice as it is at 0 K, whether or not that survives to this temperature.", "The force constants were fitted to the forces in 40 randomly displaced supercells, with Born charges found by perturbation theory with PBEsol+U, on the crystal as relaxed in that, with a U of 3.5 eV on Ru.", "The strongest bonds set the cubic forces' share, which says little of a loosely held atom.", "The carriers' medians are weighted by the heat that each mode carries, and that of the free path needn't be the product of the other two. These medians follow whichever modes still carry the heat, so more scattering can raise them.", "Branches are counted from the lowest at each wavevector.", "The phonons' mesh has 405 wavevectors, and a listed mode's share of the heat is that of all its equivalent wavevectors together. The modes nearest Γ also stand for the longer waves that the mesh misses, so their shares, and those of the lowest frequencies, depend on the mesh.", "Tunnelling between branches is in the conductivity, and is left out of the shares of the heat and of the medians.", "The grains' walls are taken to scatter every phonon. The values by axis within one grain include tunnelling.", "The crystal is taken as perfectly ordered, and any mixing of its elements on one kind of site, as in a solid solution, would usually lower the conductivity, and greatly if their masses differ widely.", "The heat capacity and the diffusivity too are the vibrations' alone.", "Wavevectors q are in the reciprocal axes of the conventional cell.", "The values leave out spin–orbit coupling.", "The remaining notes are on the crystal's structure and ground state.", "The magnetic orders were compared without spin–orbit coupling, which is strong on Ru, and can change which is lowest.", "r²SCAN can choose the wrong magnetic order, or give one to a crystal that really has none."], "caution": "The crystal's structure or ground state is in some doubt; see the notes after the results.", "values": {"conductivity_W_per_m_K": 32, "conductivity_by_axis_W_per_m_K": {"a": 29, "b": 29, "c": 38}, "isotopically_pure_conductivity_W_per_m_K": 33, "conductivity_in_100_nm_grains_W_per_m_K": 16, "conductivity_by_axis_within_one_100_nm_grain_W_per_m_K": {"a": 15, "b": 15, "c": 18}, "frequency_below_which_heat_is_carried_in_100_nm_grains_cm-1": {"50%": 118, "90%": 249}, "percent_of_heat_by_the_lowest_three_branches_in_100_nm_grains": 51, "lattice_thermal_diffusivity_mm2_per_s": 12, "isochoric_heat_capacity_MJ_per_m3_K": 2.64, "heat_carriers": {"median_free_path_nm": 100, "median_speed_km_per_s": 3.6, "median_lifetime_ps": 24, "percent_of_heat_capacity_that_carries_half_the_heat": 1.5}, "frequency_below_which_heat_is_carried_cm-1": {"50%": 91, "90%": 203}, "percent_of_heat_by_frequency_cm-1": {"0 to 50": 17, "50 to 75": 21, "75 to 100": 19, "100 to 125": 15, "125 to 150": 10, "150 to 175": 5, "175 to 200": 2, "200 to 225": 3, "225 to 250": 2, "over 250": 5}, "percent_of_heat_by_branch": {"1": 28, "2": 19, "3": 20, "4": 6, "5": 8, "6": 2, "7 to 54": 17}, "modes_that_carry_the_most_heat": [{"branch": 3, "at": "q = (1/9, 0, 1/5)", "equivalent_wavevectors": 8, "frequency_cm-1": 75, "speed_km_per_s": 7.2, "lifetime_ps": 45, "percent_of_heat": 4.6}, {"branch": 3, "at": "q = (0, 0, 1/5)", "equivalent_wavevectors": 2, "frequency_cm-1": 57, "speed_km_per_s": 8.1, "lifetime_ps": 120, "percent_of_heat": 4.0}, {"branch": 3, "at": "q = (1/9, 0, 0)", "equivalent_wavevectors": 4, "frequency_cm-1": 50, "speed_km_per_s": 6.2, "lifetime_ps": 65, "percent_of_heat": 3.0}, {"branch": 1, "at": "q = (1/9, 0, 1/5)", "equivalent_wavevectors": 8, "frequency_cm-1": 40, "speed_km_per_s": 3.7, "lifetime_ps": 100, "percent_of_heat": 2.6}, {"branch": 1, "at": "q = (1/9, 0, 0)", "equivalent_wavevectors": 4, "frequency_cm-1": 29, "speed_km_per_s": 3.6, "lifetime_ps": 160, "percent_of_heat": 2.6}, {"branch": 5, "at": "q = (1/9, 0, 2/5)", "equivalent_wavevectors": 8, "frequency_cm-1": 122, "speed_km_per_s": 7.3, "lifetime_ps": 27, "percent_of_heat": 2.1}, {"branch": 1, "at": "q = (2/9, 1/9, 1/5)", "equivalent_wavevectors": 16, "frequency_cm-1": 60, "speed_km_per_s": 4.2, "lifetime_ps": 37, "percent_of_heat": 1.9}, {"branch": 2, "at": "q = (1/9, 1/9, 1/5)", "equivalent_wavevectors": 8, "frequency_cm-1": 58, "speed_km_per_s": 4.5, "lifetime_ps": 49, "percent_of_heat": 1.8}], "heat_capacity_weighted_anharmonic_linewidth_percent_of_frequency": 0.68, "cubic_forces_at_classical_thermal_displacements_percent_of_harmonic": 13, "four_phonon_percent_of_heat_carrying_phonons_scattering": 4, "tunnelling_percent_of_conductivity": 1}, "structure": {"cell": {"a": 4.674, "c": 9.517}, "sites": [["Sn", "2a", 0, 0, 0], ["Ru", "2a", 0, 0, 0.3327], ["Sb", "2a", 0, 0, 0.6664], ["O", "4c", 0.1898, 0.1898, 0.5029], ["O", "4c", 0.1976, 0.1976, 0.1663], ["O", "4c", 0.1947, 0.1947, 0.8294]], "relaxed_in": "r²SCAN", "starting_structure": "a calculated one from the Alexandria database"}, "ground_state": {"method": "r²SCAN", "program": "dft", "energy_above_hull_meV_per_atom": 19, "magnetic_order": "antiferromagnetic", "kind_of_order_is_decided_in_this_method": false}, "notes_on_the_results": {"notes": ["The forces are those of the antiferromagnetic state that was calculated, at 0 K. Its spins then have less symmetry than the crystal, so the fit averages the force constants over their domains, and misses the harmonic forces by 1.7%. Heat that the spins carry is left out, and so is their scattering of phonons. That scattering would lower the lattice's part, above all where the spins are disordered. In our test at 300 K, MnF₂, MnO and MnTe, and NiO and Fe₂O₃ with a U, came out at 0.7 to 1.4 times their measured conductivities, but Cr₂O₃ at 3.4 times.", "The conductivity would be 4% higher without four-phonon scattering, and unchanged in the relaxation-time approximation.", "Our own correction for the longest sound waves, which phono3py's mesh samples poorly, gives 12% of the conductivity.", "By the fitted force constants, the lowest optical mode at Γ is 107 cm⁻¹, moving the atoms mostly perpendicular to c, with 52% of its kinetic energy on Sn and 39% on Sb; and the lowest mode of the waves that double the cell, at Z, is 63 cm⁻¹, moving the atoms mostly perpendicular to c, with 31% of its kinetic energy on Sn, 30% on Sb, 20% on O and 19% on Ru. A mode can be low because its atoms are heavy, so these shares needn't show which atom is held most loosely.", "A separate calculation of its harmonic spectrum, by frozen waves, found no imaginary mode at its own wavevectors.", "The remaining notes are on the crystal's structure and ground state.", "The magnetic order is undecided, since the lowest states are too close to rank with confidence.", "The gap depends on the order: in r²SCAN and on the same k-points, another state, with a net moment of 1.0 μB per formula unit, has a gap that is 0.15 eV narrower.", "The ground state's band edges weren't searched for again with spin–orbit coupling, so its gap with that may be too wide.", "Without a U, the gap in r²SCAN of a compound with moments on an open d shell can be several times too narrow."]}, "run_times": {"this_property": ["Drawing of randomly displaced supercells: 3 s on 4 vCPUs (AMD EPYC).", "r²SCAN single point, 44 runs (spin-polarised): from 2.1 min (108 atoms, 18 k-points) to 13 min (180 atoms, 32 k-points) on 16 vCPUs (AMD EPYC), summing to 3.6 h.", "PBEsol+U single point, 2 runs (36 atoms, 24 k-points, spin-polarised): 32 to 40 s each on 4 vCPUs (AMD EPYC).", "PBEsol+U single point, 2 runs (36 atoms, spin-polarised): 33 s (90 k-points) and 37 s (96 k-points) on 16 vCPUs (AMD EPYC).", "PBEsol+U search for the lowest filling of the orbitals (36 atoms, 12 k-points, spin-polarised, light settings): 4.7 min on 4 vCPUs (AMD EPYC).", "PBEsol+U relaxation (36 atoms, 54 k-points, spin-polarised, 5 steps): 33 s on 16 vCPUs (AMD EPYC).", "PBEsol+U single point with band energies, 2 runs (36 atoms, 90 k-points, spin-polarised): 34 s (bands at 10 k-points) and 92 s (bands at 87 k-points) on 16 vCPUs (AMD EPYC).", "PBEsol+U DFPT permittivity and Born charges with their ground state (36 atoms, 60 k-points, further k-points of its own for the field's response, spin-polarised): 2.9 min on 16 vCPUs (AMD EPYC).", "phono3py and FourPhonon, phonon Boltzmann transport with three-phonon scattering and randomly sampled four-phonon processes, after a fit of force constants to given forces (18 atoms, 405 three-phonon q-points): 3.0 min on 16 vCPUs (AMD EPYC).", "Together these used 60 vCPU-hours."]}}